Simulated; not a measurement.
{"formula": "BaH(OH)", "space_group": "P4/nmm", "property": "band gap", "method": {"name": "HSE06, without phonons or spin–orbit coupling, but for the values that name the coupling", "program": "dft", "known_error": "In our tests on 150 semiconductors to which it gave 1 to 4 eV, HSE06 missed the measured gap by 0.3 eV on average, and was up to about 1 eV too narrow in ionic ones."}, "values": {"band_gap_eV": 3.94, "gap_type": "direct", "valence_top_at": "Z", "conduction_bottom_at": "Z", "least_direct_gap_eV": 3.94, "band_gap_with_spin_orbit_eV": 3.94}, "structure": {"origin_choice": 2, "cell": {"a": 4.073, "c": 6.756}, "sites": [["Ba", "2c", 0.25, 0.25, 0.2628], ["O", "2c", 0.25, 0.25, 0.656], ["H", "2a", 0.75, 0.25, 0], ["H", "2c", 0.25, 0.25, 0.7996]], "relaxed_in": "r²SCAN", "starting_structure": "a calculated one from the Open Quantum Materials Database"}, "ground_state": {"method": "r²SCAN", "program": "dft", "energy_above_hull_meV_per_atom": 0, "band_gap_eV": 3.31, "magnetic_order": "none"}, "notes_on_the_results": {"notes": ["Spin–orbit coupling doesn't change the gap in r²SCAN on this structure, and so is taken not to change HSE06's."]}, "run_times": {"this_property": ["HSE06 single point with band energies (8 atoms, 75 k-points, bands at 2 k-points): 6 s on 16 vCPUs (AMD EPYC).", "r²SCAN+SOC single point with band energies (8 atoms, 96 k-points, with a search for the band edges over many further k-points): 8 s on 16 vCPUs (Intel Xeon).", "Together these used 3.7 vCPU-minutes.", "Of these, the runs added for a study of the band edges with spin–orbit coupling (methods run: r²SCAN+SOC) used 2.1 vCPU-minutes.", "A calculation may also rest on runs that weren't added for it."]}}